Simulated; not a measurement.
{"formula": "Ag2NiRhF8", "space_group": "P2/m", "property": "surface energy and work function", "of": {"face": "(1 0 -1)", "termination": "2 F, with 2 F at 1.06 Å and Ag2NiRh at 1.25 Å beneath it as cut"}, "method": {"name": "r²SCAN on a slab", "program": "dft", "known_error": "In our r²SCAN tests on four faces of Fe and Ni, work functions were 0.25 to 1.0 eV too low, and Fe's mean surface energy matched measurement; other magnets' are untested."}, "notes": ["The slab was started in the crystal's magnetic order, and no other was tried at the face.", "The surface stress is rough: in our test on one face of a metal, it went from 0.8 to 1.9 N/m with the mesh and the thickness.", "The moments are sizes, for each element's outermost atoms, however deep those lie. Each is within a sphere whose radius is about 0.4 of its atom's shortest bond, so a change in that bond at the face changes the value by that alone.", "The cut breaks 9.0 Ag–F (2.48 Å) bonds per nm², for the two new faces together.", "The slab's atoms weren't shaken in DFT, so any distortion that orders the orbitals at the face may have been missed. In our tests with a U on six faces whose ions have a choice of orbitals, shaking lowered two surface energies, by 12 and 23%.", "The slab is bare and stoichiometric. A learned potential (PET-OMat) chose its cut and starting positions, from which r²SCAN relaxed it. A reconstruction may have been missed, and no other thickness was tried.", "The remaining notes are on the crystal's structure and ground state.", "Without a U, r²SCAN can turn an insulating oxide or halide with moments into a metal.", "r²SCAN can give a metal moments that are too large, or that the real one lacks, and can choose the wrong order."], "caution": "Some of these results are doubtful; see the notes after them.", "values": {"surface_energy_J_per_m2": 0.17, "work_function_eV": 6.96, "tensile_surface_stress_averaged_over_directions_N_per_m": 0.4, "outer_atoms_move_out_from_slab_middle_A": {"F": -0.01}, "moment_within_spheres_of_topmost_atoms_μB": {"Ni": 1.53}, "their_moment_within_spheres_in_the_crystal_μB": {"Ni": 1.55}}, "structure": {"cell": {"a": 5.035, "b": 6.281, "c": 5.238, "beta": 92.74}, "sites": [["Ag", "2i", 0, 0.2392, 0], ["Ni", "1g", 0.5, 0, 0.5], ["Rh", "1h", 0.5, 0.5, 0.5], ["F", "2m", 0.2617, 0, 0.2097], ["F", "2n", 0.25, 0.5, 0.2001], ["F", "4o", 0.306, 0.2557, 0.643]], "relaxed_in": "r²SCAN", "starting_structure": "a calculated one from the Alexandria database", "slab": {"atoms": 36, "thickness_A": 11.1, "surface_cell": {"a": 6.28, "b": 7.09, "gamma": 90.0}}}, "ground_state": {"method": "r²SCAN", "program": "dft", "energy_above_hull_meV_per_atom": 34, "magnetic_order": "ferromagnetic", "kind_of_order_is_decided_in_this_method": false}, "notes_on_the_results": {"notes": ["The atoms of so soft a crystal can stay where the learned potential left them, with forces under the limit, so the outer atoms' moves are unsure.", "In r²SCAN+U (U = 2.4 eV on Ni) the crystal is a metal. Here it's relaxed and cut without the U, which our slabs keep only for closed shells, or for magnets with a clear gap. The slab's d or f electrons may still have settled in other orbitals than the crystal's, which isn't checked directly.", "The remaining notes are on the crystal's structure and ground state.", "The magnetic order is undecided, since the lowest states are too close to rank with confidence.", "The ground state's Fermi level lies about 0.2 eV below a gap of about 1.6 eV, with 1 hole between them for every 12 atoms."]}, "run_times": {"this_property": ["The learned potential PET-OMat, first guess at the structure, which DFT may not use (12 atoms): 11 s on 4 vCPUs (Intel Xeon).", "The learned potential PET-OMat, screening and relaxations of candidate slabs, 3 runs (at most 96 atoms): from 76 s (1 face) to 5.3 min (14 faces) on 16 vCPUs (Intel Xeon), summing to 8.2 min.", "r²SCAN relaxation in a fixed cell, 3 runs (spin-polarised, cell with vacuum): from 39 s (24 atoms, 48 k-points, 5 steps) to 2.9 min (48 atoms, 32 k-points, 6 steps) on 16 vCPUs, summing to 4.9 min.", "r²SCAN single point, 6 runs (spin-polarised): from 22 s (12 atoms, 1,287 k-points) to 3.4 min (48 atoms, 66 k-points, cell with vacuum) on 16 vCPUs, summing to 10 min.", "Together these used 6.2 vCPU-hours.", "These runs were for 3 cuts of its faces together."]}}